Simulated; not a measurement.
{"material": "amorphous SiO₂/largely crystalline HfO₂ with an oxide layer of 75% Y and 25% Mo", "family": "dipole layers between amorphous silica and largely crystalline hafnia", "design": {"dopant": "Y", "codopant": "Mo", "share": 25}, "added_cations_1e14_per_cm2": {"Mo": 1.81, "Y": 5.44}, "method": "Learned potentials made this structure. NEP89 quenched the two films, and PET-MAD relaxed them, and then, with every mass set to 25 u, melted the middle of the stack at 5000 K, held it at 3200 K for 4.5 ps, cooled it to 1400 K in 9 ps and then to 100 K, and relaxed it. r²SCAN at 500 eV (PAW, Γ point, dipole correction) then relaxed it for up to 12 steps, towards 0.12 eV/Å. Atoms tagged 0 stayed where the potentials put them, and those tagged 2 moved as one body. The undoped stacks' and crystalline oxides' values were calculated beforehand in the DFT code, with the same PAW files. A threshold shift is the vacuum step of a blank, which is the same stack with a layer of HfO₂, less this stack's.", "check_against_measurements": "This method missed its check: for six elements, differences between mean shifts were 0.32 V off, where 0.25 was allowed and predicting no change gives 0.44. That supports a large change's direction, and not its size. The other quantities are unchecked. No measured shift was compared for Mo. Measured with Y alone, in other stacks: −0.14 V for 0.1 nm of its oxide, and −0.22 V for 0.7 nm (Zheng et al., IEEE Transactions on Electron Devices, 2022).", "limits": "There is no silicon channel, gate metal or fixed charge, and the layer was put at the interface by hand. The potentials have no explicit long-range electrostatics. PET-MAD's energies favour large dipoles more than r²SCAN's do, so it probably exaggerates differences between layers. The slab's free faces can set its gap. The melt's height is fixed by an assumed volume for each oxide, which the added thickness mostly repeats.", "note": "This is one small glass. Its step scatters from glass to glass by 0.6 to 1.2 V, depending on the layer, so only the mean of many is a prediction. A state's shares are as the DFT code divides it among the atoms, and another division would give other shares.", "zero_of_the_shifts": "The blank only adds HfO₂ to HfO₂, which should shift nothing, yet its vacuum step lies 0.26 ± 0.05 V from that of the stack with no layer, for an unknown cause. So the zero of these shifts is unsure by about that much, and those from the blank were mostly more negative than the measured ones.", "threshold_shift_of_all_cells_V": {"mean": -0.419, "standard_error": 0.08, "cells": 128, "mean_from_the_stack_with_no_layer": -0.154}, "r2SCAN": {"vacuum_step_hafnia_less_silica_eV": -2.244, "slab_gap_eV": 2.099, "highest_filled_state_shares": {"Si": 0.04, "O": 0.95, "Hf": 0.0, "Y": 0.01, "Mo": 0.0}, "lowest_empty_state_shares": {"Si": 0.01, "O": 0.39, "Hf": 0.0, "Y": 0.02, "Mo": 0.57}, "threshold_shift_V": 0.639, "largest_force_left_eV_per_angstrom": 0.914, "dopants": {"Mo": {"effective_coordination_number": 4.28, "oxygen_bond_angstrom": 1.813, "share_of_its_oxygens_on_Si": 0.2, "share_of_its_oxygens_on_Hf": 0.3}, "Y": {"effective_coordination_number": 5.64, "oxygen_bond_angstrom": 2.277, "share_of_its_oxygens_on_Si": 0.35, "share_of_its_oxygens_on_Hf": 0.61}}, "Si_O_Si_bridges": 42, "oxygens_on_one_Si": 12, "O_O_bonds": 0}, "structure_from_the_learned_potentials": {"cell_angstrom": [10.5, 10.5, 30.0], "elements": "Si Si O O Si O O Si O Si Si Si O O O O Si Si O O O O Si O O O O O Si O Si O O O O O Si O Si O Si O O O O O O O O O Si O Si Si Si Si O Si O O O O O Si Si O O O O O O Si O Hf O Hf O O O O O O O O O Hf O Hf Hf O O O O O O Hf Hf O Hf Hf O O O O O O Hf Hf O Hf Hf Hf O O Hf O Hf O O Hf O Hf O O Hf Hf O Hf O O O O O O Hf O O O O Hf O Hf O O O O O Y O Y O Y Mo O Y O O Mo Y Y O O O O O O O", "tags": "01100001000110100010110101011010010101101011100000010111000111101101010122212111112121121221121211112112222111212221222222221211222111221122111111111111111111111111111", "positions_angstrom": [[4.136, 7.156, 6.521], [5.943, 8.899, 11.318], [7.449, 2.212, 11.045], [8.192, 3.64, 8.84], [0.783, 10.255, 6.173], [3.46, 0.611, 9.205], [5.888, 6.121, 8.74], [2.014, 5.917, 11.359], [10.328, 5.417, 8.118], [1.398, 2.364, 6.667], [1.23, 7.497, 6.092], [5.072, 8.517, 14.367], [10.103, 9.137, 11.684], [1.045, 3.868, 6.243], [2.53, 2.692, 10.284], [9.166, 0.664, 9.038], [3.33, 0.616, 7.598], [4.938, 7.411, 9.137], [6.211, 9.621, 15.043], [4.761, 0.127, 7.059], [3.691, 5.079, 15.988], [9.72, 8.875, 18.935], [5.347, 4.935, 7.718], [2.938, 0.334, 11.84], [4.253, 4.158, 8.627], [5.416, 8.8, 12.843], [7.31, 9.97, 7.274], [1.426, 6.431, 9.933], [9.092, 8.015, 11.178], [4.71, 5.647, 6.402], [8.548, 3.287, 10.458], [0.608, 2.029, 8.048], [0.932, 1.259, 5.538], [1.049, 0.533, 10.178], [3.703, 7.352, 8.08], [3.363, 5.012, 11.006], [5.804, 9.42, 7.343], [4.978, 2.723, 10.875], [7.631, 5.541, 17.133], [8.168, 1.87, 6.893], [10.49, 1.473, 9.429], [9.794, 10.191, 6.77], [5.796, 1.378, 13.117], [5.882, 0.026, 10.951], [2.281, 7.21, 12.261], [0.265, 6.257, 5.649], [1.03, 7.616, 7.722], [5.348, 8.243, 6.274], [2.071, 10.156, 7.192], [5.714, 8.797, 8.846], [7.937, 3.423, 7.266], [10.03, 2.647, 10.41], [8.584, 0.428, 7.517], [2.57, 1.062, 10.479], [3.815, 3.684, 10.17], [9.822, 5.3, 12.555], [6.418, 3.913, 7.089], [10.377, 4.962, 6.556], [2.784, 7.264, 5.664], [4.867, 7.751, 10.722], [9.277, 6.788, 12.242], [8.747, 4.387, 11.663], [8.463, 6.821, 16.568], [0.256, 6.779, 8.887], [6.008, 1.579, 11.431], [7.494, 8.429, 11.159], [2.973, 2.084, 6.968], [9.512, 7.488, 9.652], [0.846, 8.879, 5.322], [9.949, 5.214, 14.215], [8.918, 4.305, 6.311], [4.911, 6.103, 16.095], [3.52, 0.292, 24.614], [10.139, 7.289, 23.15], [6.006, 2.04, 22.85], [5.65, 7.35, 19.272], [6.003, 5.539, 22.857], [7.275, 7.236, 20.715], [4.567, 1.616, 15.724], [10.037, 2.043, 18.939], [4.618, 5.582, 19.202], [1.891, 5.564, 19.024], [0.754, 9.038, 22.858], [0.871, 7.125, 16.917], [0.752, 5.54, 22.864], [0.669, 7.176, 19.316], [0.839, 4.061, 16.947], [2.226, 2.04, 24.242], [0.507, 0.08, 18.957], [8.768, 3.788, 24.619], [8.729, 2.045, 22.655], [1.721, 0.137, 17.127], [2.249, 2.573, 18.655], [3.482, 2.047, 22.658], [7.367, 2.17, 18.889], [10.139, 3.789, 23.147], [5.986, 0.337, 19.038], [3.614, 8.93, 14.899], [10.301, 5.542, 16.151], [3.293, 2.066, 20.45], [6.004, 9.038, 22.855], [4.541, 9.188, 18.983], [4.722, 1.938, 18.911], [3.48, 9.037, 22.662], [3.517, 3.789, 24.617], [8.726, 5.538, 22.662], [2.225, 5.538, 24.247], [3.197, 9.15, 20.552], [4.699, 7.283, 17.229], [8.419, 8.978, 20.558], [2.225, 9.038, 24.246], [0.746, 3.847, 19.246], [8.768, 0.292, 24.609], [8.766, 7.289, 24.62], [7.474, 9.038, 24.243], [9.86, 7.285, 20.986], [10.142, 0.29, 23.142], [6.327, 3.788, 24.668], [3.477, 5.538, 22.66], [7.476, 2.04, 24.239], [3.516, 7.288, 24.615], [4.892, 0.29, 23.144], [6.329, 0.291, 24.668], [1.077, 3.788, 24.674], [3.188, 5.526, 20.607], [7.474, 5.538, 24.245], [4.572, 3.723, 21.026], [8.608, 2.07, 20.528], [1.079, 0.29, 24.668], [1.076, 7.291, 24.678], [6.326, 7.29, 24.671], [0.832, 4.993, 12.024], [9.923, 3.761, 20.943], [7.198, 2.19, 15.217], [4.888, 3.789, 23.143], [8.728, 9.035, 22.66], [2.076, 7.312, 20.824], [0.807, 9.754, 14.536], [0.754, 2.041, 22.855], [4.889, 7.287, 23.144], [4.552, 0.314, 20.99], [8.51, 5.565, 20.554], [9.853, 0.218, 20.857], [4.588, 7.432, 20.98], [9.785, 0.128, 17.068], [2.026, 0.405, 20.35], [1.82, 8.859, 18.909], [2.701, 8.494, 16.844], [7.442, 3.866, 20.792], [8.244, 9.069, 17.022], [9.837, 1.68, 15.138], [1.594, 9.205, 12.43], [0.724, 0.68, 15.562], [1.962, 1.853, 15.113], [5.892, 3.806, 19.32], [7.209, 5.723, 18.707], [5.394, 6.975, 14.786], [5.967, 1.024, 14.92], [2.86, 3.184, 16.642], [8.564, 2.043, 17.022], [9.862, 5.543, 19.002], [6.21, 5.157, 16.47], [7.089, 8.852, 18.808], [7.331, 0.26, 20.559], [8.657, 4.328, 16.843], [6.884, 0.382, 17.128], [2.063, 3.773, 20.829]]}, "structure_after_r2SCAN": {"cell_angstrom": [10.5, 10.5, 30.0], "elements": "Si Si O O Si O O Si O Si Si Si O O O O Si Si O O O O Si O O O O O Si O Si O O O O O Si O Si O Si O O O O O O O O O Si O Si Si Si Si O Si O O O O O Si Si O O O O O O Si O Hf O Hf O O O O O O O O O Hf O Hf Hf O O O O O O Hf Hf O Hf Hf O O O O O O Hf Hf O Hf Hf Hf O O Hf O Hf O O Hf O Hf O O Hf Hf O Hf O O O O O O Hf O O O O Hf O Hf O O O O O Y O Y O Y Mo O Y O O Mo Y Y O O O O O O O", "tags": "01100001000110100010110101011010010101101011100000010111000111101101010122212111112121121221121211112112222111212221222222221211222111221122111111111111111111111111111", "positions_angstrom": [[4.136, 7.156, 6.521], [5.962, 9.044, 11.08], [7.451, 2.238, 11.01], [8.192, 3.64, 8.84], [0.783, 10.255, 6.173], [3.46, 0.611, 9.205], [5.888, 6.121, 8.74], [1.978, 5.963, 11.371], [10.328, 5.417, 8.118], [1.398, 2.364, 6.667], [1.23, 7.497, 6.092], [4.796, 8.813, 13.998], [10.127, 9.219, 11.559], [1.045, 3.868, 6.243], [2.512, 2.744, 10.234], [9.166, 0.664, 9.038], [3.33, 0.616, 7.598], [4.938, 7.411, 9.137], [5.757, 9.812, 14.962], [4.761, 0.127, 7.059], [3.157, 5.268, 15.6], [9.286, 9.496, 18.301], [5.347, 4.935, 7.718], [2.989, 0.466, 11.828], [4.253, 4.158, 8.627], [5.557, 9.08, 12.64], [7.31, 9.97, 7.274], [1.414, 6.472, 9.94], [9.083, 8.156, 11.015], [4.71, 5.647, 6.402], [8.542, 3.292, 10.418], [0.608, 2.029, 8.048], [0.932, 1.259, 5.538], [1.068, 0.562, 10.186], [3.703, 7.352, 8.08], [3.318, 5.048, 11.017], [5.804, 9.42, 7.343], [4.975, 2.826, 10.832], [7.085, 6.138, 16.535], [8.168, 1.87, 6.893], [10.487, 1.477, 9.429], [9.794, 10.191, 6.77], [5.742, 1.397, 12.948], [5.844, 0.157, 10.676], [2.249, 7.246, 12.277], [0.265, 6.257, 5.649], [1.03, 7.616, 7.722], [5.348, 8.243, 6.274], [2.071, 10.156, 7.192], [5.714, 8.797, 8.846], [7.937, 3.423, 7.266], [10.022, 2.646, 10.421], [8.584, 0.428, 7.517], [2.583, 1.128, 10.452], [3.787, 3.744, 10.156], [9.702, 5.425, 12.373], [6.418, 3.913, 7.089], [10.377, 4.962, 6.556], [2.784, 7.264, 5.664], [4.874, 7.783, 10.708], [9.176, 6.9, 12.041], [8.675, 4.473, 11.524], [7.91, 7.376, 15.901], [0.256, 6.779, 8.887], [5.985, 1.641, 11.303], [7.517, 8.612, 10.937], [2.973, 2.084, 6.968], [9.504, 7.566, 9.525], [0.846, 8.879, 5.322], [9.658, 5.397, 14.014], [8.918, 4.305, 6.311], [4.237, 6.448, 15.647], [3.075, 0.913, 23.94], [9.695, 7.911, 22.476], [5.561, 2.661, 22.176], [5.175, 7.976, 18.623], [5.559, 6.16, 22.183], [6.824, 7.888, 20.094], [3.891, 1.692, 15.232], [9.476, 2.672, 18.335], [4.193, 6.2, 18.606], [1.41, 6.124, 18.423], [0.31, 9.659, 22.184], [0.396, 7.703, 16.398], [0.307, 6.162, 22.189], [0.239, 7.815, 18.633], [0.296, 4.428, 16.506], [1.782, 2.662, 23.568], [0.086, 0.759, 18.386], [8.323, 4.41, 23.944], [8.284, 2.666, 21.98], [1.278, 0.94, 16.479], [1.635, 2.969, 18.158], [3.037, 2.668, 21.984], [6.819, 2.648, 18.246], [9.694, 4.411, 22.473], [5.482, 0.928, 18.548], [3.248, 9.29, 14.184], [9.847, 6.014, 15.848], [2.845, 2.668, 19.819], [5.56, 9.66, 22.181], [4.089, 9.795, 18.311], [4.192, 2.522, 18.188], [3.035, 9.659, 21.987], [3.073, 4.41, 23.942], [8.281, 6.16, 21.988], [1.781, 6.16, 23.573], [2.74, 9.731, 19.871], [3.928, 7.742, 16.636], [7.986, 9.586, 19.894], [1.781, 9.659, 23.571], [0.273, 4.421, 18.671], [8.324, 0.913, 23.934], [8.322, 7.911, 23.946], [7.03, 9.659, 23.569], [9.424, 7.879, 20.312], [9.698, 0.911, 22.467], [5.882, 4.41, 23.994], [3.032, 6.16, 21.986], [7.032, 2.662, 23.564], [3.072, 7.91, 23.941], [4.448, 0.911, 22.47], [5.884, 0.913, 23.994], [0.632, 4.409, 24.0], [2.739, 6.11, 19.945], [7.03, 6.159, 23.571], [4.154, 4.3, 20.323], [8.094, 2.693, 19.87], [0.635, 0.912, 23.994], [0.632, 7.913, 24.004], [5.882, 7.911, 23.996], [0.748, 5.071, 11.993], [9.448, 4.418, 20.306], [6.3, 2.967, 15.012], [4.444, 4.41, 22.469], [8.284, 9.657, 21.986], [1.66, 7.944, 20.125], [0.517, 10.039, 14.267], [0.31, 2.663, 22.181], [4.445, 7.909, 22.47], [4.193, 0.938, 20.287], [8.049, 6.208, 19.868], [9.423, 0.845, 20.211], [4.162, 8.072, 20.327], [9.372, 0.737, 16.539], [1.611, 0.96, 19.835], [1.368, 9.53, 18.219], [2.136, 9.164, 16.077], [6.98, 4.493, 20.008], [7.771, 9.607, 16.331], [9.044, 1.759, 14.421], [1.644, 9.299, 12.316], [0.106, 1.118, 14.943], [1.143, 2.401, 14.37], [5.41, 4.404, 18.513], [6.759, 6.454, 18.11], [4.838, 7.214, 14.332], [5.54, 1.389, 14.77], [2.283, 3.32, 16.072], [8.095, 2.658, 16.371], [9.402, 6.172, 18.274], [5.607, 5.63, 16.138], [6.625, 9.525, 18.168], [6.888, 0.863, 20.002], [8.082, 4.886, 16.365], [6.515, 0.969, 16.428], [1.635, 4.363, 20.223]]}, "run_times": ["melt and quench of 2 cells with the learned potential PET-MAD, 64 runs (167 atoms): 3,238 to 5,527 s each on 4 vCPUs (AMD EPYC, Intel Xeon).", "r²SCAN relaxation, 128 runs (167 atoms): 131 to 953 s each on 16 vCPUs (AMD EPYC, Intel Xeon).", "HSE06 single point, 4 runs (167 atoms): 482 to 805 s each on 16 vCPUs (AMD EPYC, Intel Xeon)."]}